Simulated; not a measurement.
{"formula": "Ag3P11", "space_group": "Cm", "property": "surface energy and band edges", "of": {"face": "(1 1 0)", "terminations": ["half a plane of P, with P at 1.15 Å and P at 1.32 Å beneath it as cut", "half a plane of P, with Ag at 0.17 Å beneath it as cut"]}, "method": {"name": "r²SCAN on a slab", "program": "dft"}, "notes": ["The cut leaves half of one plane on each side, and a face that ends in a whole plane can have very different values.", "The cut breaks 7.7 Ag–P (2.48 to 2.57 Å) and 3.3 P–P (2.19 to 2.25 Å) bonds per nm², for the two new faces together.", "The slab's two sides differ, so its energy and stress are their means, and any pair of numbers is in the order of the terminations.", "The slab is bare and stoichiometric. A learned potential (PET-OMat) chose its cut."], "caution": "Some of these results are doubtful; see the notes after them.", "values": {"mean_surface_energy_J_per_m2": null, "ionisation_energy_eV": null, "electron_affinity_eV": null}, "structure": {"cell": {"a": 13.049, "b": 7.587, "c": 6.637, "beta": 118.92}, "sites": [["Ag", "2a", 0, 0, 0], ["Ag", "2a", 0.2921, 0, 0.0269], ["Ag", "2a", 0.589, 0, 0.7982], ["P", "2a", 0.0832, 0, 0.7245], ["P", "2a", 0.4917, 0, 0.0485], ["P", "2a", 0.8104, 0, 0.0399], ["P", "4b", 0.0209, 0.2443, 0.5272], ["P", "4b", 0.0802, 0.2713, 0.2622], ["P", "4b", 0.2627, 0.3507, 0.498], ["P", "4b", 0.3333, 0.2775, 0.2676]], "relaxed_in": "r²SCAN", "starting_structure": "a measured one from the Crystallography Open Database", "slab": {"atoms": 84, "thickness_A": 19.0, "surface_cell": {"a": 7.55, "b": 12.22, "gamma": 80.6}}}, "ground_state": {"method": "r²SCAN", "program": "dft", "energy_above_hull_meV_per_atom": 0, "magnetic_order": "none"}, "notes_on_the_results": {"notes": ["As cut, the slab has an electric field inside, from a polar cut or from charge that passes between its sides, and it wasn't relaxed. Another termination of this face needn't have one. Such a field tilts a slab's levels, and makes its energy depend on its thickness. So its figures are unreliable, and none is given as a value.", "The remaining notes are on the crystal's structure and ground state.", "At its size, the gap in r²SCAN is typically 20 to 40% too narrow, by our tests, and can be under half the real one."], "on_the_method": {"known_error": "None applies, since it gives no value."}}, "run_times": {"this_property": ["The learned potential PET-OMat, first guess at the structure, which DFT may not use (14 atoms): 11 s on 4 vCPUs (AMD EPYC).", "The learned potential PET-OMat, screening and relaxations of candidate slabs, 4 runs (at most 128 atoms): from 66 s (1 face) to 8.0 min (13 faces) on 16 vCPUs, summing to 12 min.", "r²SCAN single point, 33 runs: from 13 s (28 atoms, 12 k-points, cell with vacuum) to 10 min (140 atoms, 32 k-points, cell with vacuum) on 16 vCPUs, summing to 79 min.", "r²SCAN single point, 6 runs: from 19 s (14 atoms, 96 k-points) to 37 s (28 atoms, 9 k-points, cell with vacuum) on 4 vCPUs (AMD EPYC), summing to 3.0 min.", "r²SCAN relaxation in a fixed cell, 11 runs (cell with vacuum): from 26 s (28 atoms, 9 k-points, 7 steps) to 12 min (140 atoms, 15 k-points, 7 steps) on 16 vCPUs (AMD EPYC), summing to 25 min.", "HSE06 single point with band energies (14 atoms, 48 k-points, bands at 2 k-points): 40 s on 16 vCPUs (AMD EPYC).", "r²SCAN single point with band energies, 2 runs (14 atoms, bands at 1 k-point): 8 s (48 k-points) and 16 s (75 k-points) on 4 vCPUs (AMD EPYC).", "r²SCAN single point with band energies (42 atoms, 16 k-points, bands at 13 k-points, cell with vacuum): 39 s on 16 vCPUs (AMD EPYC).", "HSE06 single point (84 atoms, 6 k-points, cell with vacuum): 85 min on 32 vCPUs (AMD EPYC).", "HSE06 single point, 3 runs (28 atoms, cell with vacuum): from 4.7 min (9 k-points) to 13 min (12 k-points) on 16 vCPUs (AMD EPYC), summing to 24 min.", "Together these used 83 vCPU-hours.", "These runs were for 8 cuts of its faces together."]}}